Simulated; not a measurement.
{"formula": "Ta2N3", "space_group": "Pnma", "property": "dilute substitutional solute", "of": {"solute": "In"}, "method": {"name": "r²SCAN supercell, relaxed in a fixed cell and corrected for its strain", "program": "dft", "known_error": "In pure non-magnetic metals, plain r²SCAN missed 22 measured heats of solution by 0.13 eV on average and up to 0.5, 32 changes of volume by 0.6 Å³ and up to 3.8, with transition metals' the worst, and 18 bindings with a vacancy by 0.07 eV and up to 0.2, and all three heats at saturation were 0.3 to 0.7 eV too high; no compound was checked."}, "notes": ["One atom of In took the place of one of Ta or N in a supercell of 80 atoms that repeats every 10.1 Å, and the atoms were relaxed in the fixed cell. Each of five unlike sites was calculated.", "An element's sites are numbered in the order in which the structure lists them.", "The values leave out spin–orbit coupling."], "caution": "Some of these results are doubtful; see the notes after them.", "values": {"replaces": "Ta", "site": ["Ta", "4c", 0.1938, 0.25, 0.5051], "heat_of_solution_from_its_element_eV": 3.15, "chemical_potential_of_the_replaced_atom_for_that_heat_from_its_element_eV": -1.7, "heat_of_solution_at_saturation_eV": 3.15, "change_of_volume_Å3_per_solute_atom": 4.5}, "structure": {"cell": {"a": 8.19, "b": 2.981, "c": 8.148}, "sites": [["Ta", "4c", 0.021, 0.25, 0.1869], ["Ta", "4c", 0.1938, 0.25, 0.5051], ["N", "4c", 0.121, 0.25, 0.9515], ["N", "4c", 0.2802, 0.25, 0.1998], ["N", "4c", 0.4535, 0.25, 0.8747]], "relaxed_in": "r²SCAN", "starting_structure": "a calculated one from the Materials Cloud three-dimensional crystals database, as copied in the data set Massive Atomic Diversity"}, "ground_state": {"method": "r²SCAN", "program": "dft", "energy_above_hull_meV_per_atom": 55, "magnetic_order": "none"}, "notes_on_the_results": {"notes": ["Another defect let the crystal relax to a form that is 3 meV per atom lower, so the crystal may be unstable, though in a metal so small a gain may come from the sampling of k-points.", "Its heat of solution on Ta2 is 3.15 eV, counted from tetragonal In (space group I4/mmm). By these energies the host lies above a mixture of other phases, and so can't grow in equilibrium. The conditions that those would set stand in for its growth, with a chemical potential, counted from the element at 0 K, of −1.70 eV for Ta. Those conditions are richer in its gas than 1 bar at 1000 K, so that limit isn't kept here. The heat would be 3.22 eV on Ta1, 6.38 eV on N2, 7.65 eV on N1 and 8.88 eV on N3. None of the compounds of In that were calculated would form first in that growth, so the heat at saturation is the same. The higher the heat at saturation, the less dissolves. The host lies 55 meV per atom above its competing phases of other formulas, and is taken as level with them for the chemical potentials, which is a convention: setting them by the host and some of those phases could move a heat by many times that much.", "With the In on Ta2, relaxing moves the nearest atoms: 8 N by 0.10 Å outwards on average. The In ends 0.11 Å off the site, and as nearest neighbours has 8 N at 2.22 to 2.78 Å. By the cell's stress and the host's bulk modulus, each atom of In would swell the crystal by 4.5 Å³, or 46% of a mean atom's volume. For the fixed cell's strain, 0.02 eV has been taken off its energy there. The solute is set against the supercell relaxed without it, which lies 0.15 eV under the undistorted crystal. This state has no moments, and no run started with one on the solute.", "On Ta1 the In would change the volume by +4.4 Å³, and has 7 N at 2.20 to 2.31 Å. On N2 it would change the volume by +15.9 Å³, and has 5 N at 2.35 to 2.57 Å and 5 Ta at 2.53 to 2.69 Å. On N1 it would change the volume by +16.7 Å³, ends 1.03 Å off the site, and has 3 N at 2.04 to 2.12 Å. On N3 it would change the volume by +18.0 Å³, ends 0.53 Å off the site, and has 4 N at 2.26 to 2.45 Å and 5 Ta at 2.43 to 2.64 Å.", "No site between the atoms was calculated. Each cell was relaxed again after the In had been pushed 0.3 Å off its place, so that no symmetry could hold it. That relaxation gained 0.09 eV for the lone In on N2, but a later run or check failed there, so the results above leave that out. A lower form may still have been missed. Zero-point motion and the entropy of vibrations are left out."]}, "run_times": {"this_property": ["Choice of a supercell: 3 s on 16 vCPUs (AMD EPYC).", "r²SCAN single point (20 atoms, 768 k-points): 20 s on 16 vCPUs (AMD EPYC).", "r²SCAN single point, 2 runs (20 atoms, 768 k-points): 88 to 94 s each on 4 vCPUs (Intel Xeon).", "r²SCAN single point, 18 runs (80 atoms): from 58 s (3×3×3 k-mesh, spin-polarised) to 6.4 min (192 k-points) on 16 vCPUs, summing to 58 min.", "r²SCAN relaxation in a fixed cell, 16 runs (80 atoms, 3×3×3 k-mesh): from 56 s (7 steps) to 4.5 min (12 steps) on 16 vCPUs, summing to 36 min.", "Together these used 25 vCPU-hours.", "Its runs, timed or not, include those on the perfect crystal, but not any shared ones behind its elements' energies and its competing phases."]}}